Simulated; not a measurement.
{"formula": "Tl3Cr2PuSe6", "space_group": "C2/m", "property": "plasma frequency and Fermi velocity", "method": {"name": "r²SCAN+rVV10", "program": "The DFT code and BoltzTraP2 26.3.1", "known_error": "In our tests on 28 metals, its plasma frequencies missed the measured ones by 13% in the median and were mostly too high, most of all in the magnets Fe and FeSn, at 1.7 and 2.6 times the measured."}, "notes": ["BoltzTraP2 interpolated the bands from 546 irreducible k-points. The sums over the Fermi surface are at 300 K, without spin–orbit coupling. The plasma frequency is Drude's, unscreened. All electrons are taken to have one mean free path λ, which isn't calculated. Correlations that make electrons heavier are left out.", "In reality an actinide's 5f bands are much changed by spin–orbit coupling and by correlation, which are left out, so these figures are only a rough guide wherever those bands reach the Fermi level.", "These are the figures of the magnetic order that is given, and can change much with that order.", "The remaining notes are on the crystal's structure and ground state.", "A partly filled 5f shell has several states in r²SCAN, and a calculation can end in one that is up to 0.1 eV per atom above the lowest, with another gap and another ranking of the magnetic orders.", "r²SCAN puts the filled 5f levels of plutonium too high and the empty ones too low, which can close a gap, and then makes its magnetic order unreliable.", "Without a U, r²SCAN+rVV10 can turn an insulating sulfide or selenide with moments into a metal, as r²SCAN did GaV₄S₈ in our tests, though most such metals had no gap in HSE06 either.", "r²SCAN+rVV10 can give a metal moments that are too large, or that the real one lacks, and can choose the wrong order."], "caution": "Some of these results are doubtful; see the notes after them.", "values": {"plasma_frequency_eV": 0.68, "rms_fermi_velocity_1e5_m_per_s": 2.62, "resistivity_times_mean_free_path_1e-16_ohm_m2": 294, "lowest_plasma_frequency_eV": 0.6, "highest_plasma_frequency_eV": 0.76, "resistivity_times_mean_free_path_along_best_axis_1e-16_ohm_m2": 263, "resistivity_times_mean_free_path_along_worst_axis_1e-16_ohm_m2": 334, "spin_polarisation_of_current_percent": 100}, "structure": {"cell": {"a": 6.792, "b": 11.563, "c": 7.969, "beta": 106.14}, "sites": [["Tl", "2a", 0, 0, 0], ["Tl", "4g", 0, 0.3465, 0], ["Cr", "4h", 0, 0.1677, 0.5], ["Pu", "2d", 0, 0.5, 0.5], ["Se", "4i", 0.1957, 0, 0.6826], ["Se", "8j", 0.2499, 0.3176, 0.6965]], "relaxed_in": "r²SCAN+rVV10", "starting_structure": "a calculated one from the Alexandria database"}, "ground_state": {"method": "r²SCAN+rVV10", "program": "dft", "energy_above_hull_meV_per_atom": 36, "magnetic_order": "ferromagnetic"}, "notes_on_the_results": {"notes": ["The plasma frequency is 0.76 eV at 8° from [10−1], 0.68 at 2° from [101] and 0.60 along b, with a root mean square of 0.68.", "The resistivity times λ is 263 × 10⁻¹⁶ Ω m² along [10−1], 294 at 8° from [101] and 334 along b, with a harmonic mean of 294.", "The mean plasma frequency is 0.68 eV for the majority spin and 0.00 eV for the minority spin, which add in squares. In these sums the two spins have 0.07 and 0.00 states per eV and atom. With one relaxation time, the current's spin polarisation is 100%, in favour of the majority spin.", "In this method it has few carriers, whose number rests on a slight overlap of the bands, so these figures are only rough.", "The remaining notes are on the crystal's structure and ground state.", "The ground state's moments on plutonium are the spins alone, without the orbital moments that spin–orbit coupling brings. The real moments on plutonium, and their order, may be quite different, or they may vanish.", "Spin–orbit coupling takes the ground state's density of states at the Fermi level from 0.08 to 0.36 per eV per atom."]}, "run_times": {"this_property": ["r²SCAN+rVV10 single point with band energies, 5 runs (12 atoms, 360 k-points, spin-polarised): from 2.3 min (bands at 77 k-points) to 8.5 min (bands at 546 k-points) on 16 vCPUs, summing to 24 min.", "BoltzTraP2, band interpolation and Boltzmann transport, 3 runs (12 atoms, 6 bands): from 2 s (77 irreducible k-points) to 3 s (546 irreducible k-points) on 4 vCPUs (AMD EPYC), summing to 7 s.", "Together these used 6.5 vCPU-hours."]}}